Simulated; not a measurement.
{"formula": "YOs2", "space_group": "P6_3/mmc", "property": "relaxed structure and ground state", "method": {"name": "LAK", "program": "VASP 6.6.1", "in_general": "The crystal is relaxed with density functional theory in VASP, a plane-wave PAW code, using LAK, a meta-GGA functional, with spin. DFT starts from a learned potential's guess (PET-MAD or PET-OMat) where that lies near the starting structure, and from the starting structure too where the guess goes far. A few collinear magnetic orders are tried wherever a moment survives, and the relaxation keeps the starting symmetry unless such an order lowers it. All this is at 0 K, for perfectly ordered crystals, without zero-point energy, spin–orbit coupling, a Hubbard U or long-range dispersion forces. VASP gives the energies, forces and stresses, and our own optimiser moves the atoms and the cell, with the stress corrected for the finite cutoff."}, "values": {"volume_Å3_per_atom": 18.43, "density_g_per_cm3": 14.1, "formation_energy_eV_per_atom": -0.345, "band_gap_eV": 0.0, "magnetic_order": "ferromagnetic", "net_spin_moment_μB_per_formula_unit": 0.71, "largest_atomic_spin_moment_μB": 0.54}, "structure": {"cell": {"a": 5.35, "c": 8.92}, "sites": [["Y", "4f", "1/3", "2/3", 0.0655], ["Os", "2a", 0, 0, 0], ["Os", "6h", 0.8279, 0.6558, 0.25]], "relaxed_in": "LAK", "starting_structure": "a calculated one from the Materials Project", "before_relaxation": {"space_group": "P6_3/mmc", "cell": {"a": 5.278, "c": 8.931}, "sites": [["Y", "4f", "1/3", "2/3", 0.0657], ["Os", "2a", 0, 0, 0], ["Os", "6h", 0.8288, 0.6576, 0.25]]}}, "notes_on_the_results": {"notes": ["Relaxed YOs₂: space group P6_3/mmc, 12 atoms in the primitive cell, 18.43 Å³ per atom, 14.10 g/cm³", "Neighbours: Y has 12 Os (9 at 3.14 and 3 at 3.19 Å) and 4 Y (1 at 3.29 and 3 at 3.30 Å). Os1 has 6 Os at 2.74 Å and 6 Y at 3.14 Å [icosahedron]. Os2 has 6 Os (2 at 2.59, 2 at 2.74 and 2 at 2.76 Å) and 6 Y (4 at 3.14 and 2 at 3.19 Å) [icosahedron].", "Formation energy: −0.345 eV per atom, from hcp Y (space group P6_3/mmc, ferromagnetic in LAK, unlike the real metal) and hcp Os (space group P6_3/mmc).", "Magnetism: undecided, since the lowest states are too close to rank with confidence. One has opposed spins and no net moment, and the results here are for another, which is ferromagnetic, with a net moment of 0.71 μB per formula unit (μ₀M = 0.151 T). The moments within atomic spheres, whose radii are about 0.4 of each atom's shortest bond and so grow with it, are Y −0.09, Os1 0.54, Os2 0.40 μB.", "This is the lowest state found from 11 collinear starts. On the structure relaxed from parallel spins, rougher runs with fewer k-points give the states these energies in meV per Os, by the share of Os2–Os2 pairs that are opposed: parallel, 0; 2/3 at 2.59 Å and none at 4.72 Å, +5.2; none at 2.59 Å and all at 4.72 Å (0.4 μB on only 3/4 of the Os), +10.7; none at 2.59 Å and all at 4.72 Å (0.3 μB on only 3/4 of the Os), +10.8. With each relaxed and with the full k-points, the best other state lies 0.3 meV per Os higher. The list leaves out the state without moments, which lies at +14.3.", "Band gap (LAK): none, so it is a metal. The density of states at the Fermi level, averaged over about 0.1 eV, is 0.73 per eV per atom. Its spin polarisation is 3%, in favour of the minority spin."]}, "run_times": {"this_calculation": ["VASP, LAK single point, 5 runs (12 atoms, light settings): from 4.1 min (144 k-points) to 72 min (144 k-points, spin-polarised) on 4 vCPUs (Intel Xeon), summing to 1.8 h.", "VASP, LAK single point, 10 runs (spin-polarised): from 9.0 min (12 atoms, 144 k-points, light settings) to 4.0 h (24 atoms, 72 k-points, light settings) on 16 vCPUs, summing to 9.0 h.", "The learned potential PET-OMat, finite-difference Hessian to precondition DFT's relaxation, 6 runs: from 9 s (12 atoms) to 17 s (24 atoms) on 4 vCPUs, summing to 71 s.", "VASP, LAK relaxation, 2 runs (12 atoms, spin-polarised): 37 min (144 k-points, 5 steps) and 60 min (320 k-points, 4 steps) on 16 vCPUs.", "VASP, LAK relaxation, 4 runs (24 atoms, spin-polarised): from 48 min (54 k-points, 6 steps) to 95 min (160 k-points, 4 steps) on 32 vCPUs, summing to 4.6 h.", "VASP, LAK single point with band energies (12 atoms, 320 k-points, bands at 64 k-points, spin-polarised): 18 min on 16 vCPUs (Intel Xeon).", "Together these used 330 vCPU-hours."]}}